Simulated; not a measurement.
{"formula": "Ba2TmMoO6", "space_group": "I4/mmm", "property": "effective masses", "method": {"name": "r²SCAN+U without spin–orbit coupling or phonons, as the bare bands' conductivity masses, averaged over each edge's carriers at 300 K", "program": "Our DFT code and BoltzTraP2 26.3.1"}, "notes": ["A carrier's mass is the harmonic mean over directions.", "The distance to the next band is the least at one k-point, among the states within 0.1 eV of the edge.", "The masses are averaged over magnetic domains.", "Real 4f levels, which are left out, can lie within the gap, and then take the place of a band edge.", "The moments are held in their order, which a real crystal may have lost at 300 K. Another order, even of nearly the same energy, can halve or double a heavy mass.", "These masses can depend strongly on the U, and with the same U two codes differed by a quarter in one of our tests. Real carriers in such a crystal may hop as small polarons, which are left out.", "The remaining notes are on the crystal's structure and ground state.", "Tm is calculated as trivalent, with its 4f electrons held in the core, so their moment and levels are left out. Its PAW file is pslibrary's, regenerated with an added f projector that was set by agreement with VASP.", "Tm's empty 4f level may really lie below the conduction band, and narrow the gap.", "The gap in r²SCAN+U may be too narrow, but a U on Mo or W can also open a gap in a crystal that is really a metal.", "r²SCAN+U can choose the wrong magnetic order, or give one to a crystal that really has none.", "A U can give moments to a compound with one d electron that really has none, as it does the metal SrVO₃, and VO₂, whose ions really pair."], "caution": "Some of these results are doubtful; see the notes after them.", "values": {"electron_mass_mₑ": 0.9, "electron_masses_by_direction_mₑ": {"in the ab plane": 1.2, "along c": 0.6}, "electron_density_of_states_mass_mₑ": 2.1, "effective_density_of_conduction_states_at_300_K_per_cm3": 7.4e+19, "distance_to_the_next_conduction_band_of_its_spin_eV": 0.18, "hole_mass_mₑ": 4.1, "hole_masses_by_direction_mₑ": {"in the ab plane": 3.1, "along c": 11}, "hole_density_of_states_mass_mₑ": 4.5, "effective_density_of_valence_states_at_300_K_per_cm3": 2.4e+20, "distance_to_the_next_valence_band_of_its_spin_eV": 1.56}, "structure": {"cell": {"a": 5.948, "c": 8.237}, "sites": [["Ba", "4d", 0, 0.5, 0.25], ["Tm", "2a", 0, 0, 0], ["Mo", "2b", 0, 0, 0.5], ["O", "4e", 0, 0, 0.2681], ["O", "8h", 0.2603, 0.2603, 0]], "relaxed_in": "r²SCAN+U (U = 2.7 eV on Mo)", "starting_structure": "a calculated one from the Alexandria database"}, "ground_state": {"method": "r²SCAN+U", "program": "our DFT code", "energy_above_hull_meV_per_atom": 0, "magnetic_order_without_4f_moments": "antiferromagnetic"}, "notes_on_the_results": {"notes": ["The magnetic cell is twice as large as the crystal's primitive cell. That folds the bands, so the next band can be the same one, brought from another wavevector.", "The remaining notes are on the crystal's structure and ground state.", "The crystal's relaxation began in space group C2/m with 10 atoms in the primitive cell, and ended within 0.03 Å of the higher symmetry of space group I4/mmm."], "on_the_method": {"known_error": "We have no test on magnets or on bands as narrow as its holes', whose masses depend strongly on the functional and the U, and whose real carriers often hop as small polarons."}}, "run_times": {"this_property": ["Our DFT code, r²SCAN+U single point with band energies, 6 runs (20 atoms, 150 k-points, spin-polarised): from 29 s (bands at 1 k-point) to 1.9 min (bands at 320 k-points) on 16 vCPUs (Intel Xeon), summing to 8.0 min.", "BoltzTraP2, band interpolation and Boltzmann transport (20 atoms, 6 bands, 587 irreducible k-points): 6 s on 4 vCPUs (AMD EPYC).", "Together these used 2.1 vCPU-hours."]}}